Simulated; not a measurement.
{"material": "amorphous SiO₂/largely crystalline HfO₂ with an oxide layer of 50% Ba and 50% Rb", "family": "dipole layers between amorphous silica and largely crystalline hafnia", "design": {"dopant": "Ba", "codopant": "Rb", "share": 50}, "added_cations_1e14_per_cm2": {"Ba": 3.63, "Rb": 3.63}, "method": "Learned potentials made this structure. NEP89 quenched the two films, and PET-MAD relaxed them, and then, with every mass set to 25 u, melted the middle of the stack at 5000 K, held it at 3200 K for 4.5 ps, cooled it to 1400 K in 9 ps and then to 100 K, and relaxed it. r²SCAN at 500 eV (PAW, Γ point, dipole correction) then relaxed it for up to 12 steps, towards 0.12 eV/Å. Atoms tagged 0 stayed where the potentials put them, and those tagged 2 moved as one body. The undoped stacks' and crystalline oxides' values were calculated beforehand in the DFT code, with the same PAW files. A threshold shift is the vacuum step of a blank, which is the same stack with a layer of HfO₂, less this stack's.", "check_against_measurements": "This method missed its check: for six elements, differences between mean shifts were 0.32 V off, where 0.25 was allowed and predicting no change gives 0.44. That supports a large change's direction, and not its size. The other quantities are unchecked. No measured shift was compared for Ba. No measured shift was compared for Rb.", "limits": "There is no silicon channel, gate metal or fixed charge, and the layer was put at the interface by hand. The potentials have no explicit long-range electrostatics. PET-MAD's energies favour large dipoles more than r²SCAN's do, so it probably exaggerates differences between layers. The slab's free faces can set its gap. The melt's height is fixed by an assumed volume for each oxide, which the added thickness mostly repeats.", "note": "This is one small glass. Its step scatters from glass to glass by 0.6 to 1.2 V, depending on the layer, so only the mean of many is a prediction. A state's shares are as the DFT code divides it among the atoms, and another division would give other shares.", "zero_of_the_shifts": "The blank only adds HfO₂ to HfO₂, which should shift nothing, yet its vacuum step lies 0.26 ± 0.05 V from that of the stack with no layer, for an unknown cause. So the zero of these shifts is unsure by about that much, and those from the blank were mostly more negative than the measured ones.", "threshold_shift_of_all_cells_V": {"mean": -1.64, "standard_error": 0.106, "cells": 126, "mean_from_the_stack_with_no_layer": -1.378}, "r2SCAN": {"vacuum_step_hafnia_less_silica_eV": 1.218, "slab_gap_eV": 2.843, "highest_filled_state_shares": {"Si": 0.0, "O": 0.94, "Hf": 0.04, "Rb": 0.01, "Ba": 0.02}, "lowest_empty_state_shares": {"Si": 0.29, "O": 0.68, "Hf": 0.0, "Rb": 0.02, "Ba": 0.0}, "threshold_shift_V": -2.485, "largest_force_left_eV_per_angstrom": 0.077, "dopants": {"Ba": {"effective_coordination_number": 5.71, "oxygen_bond_angstrom": 2.664, "share_of_its_oxygens_on_Si": 0.32, "share_of_its_oxygens_on_Hf": 0.68}, "Rb": {"effective_coordination_number": 5.7, "oxygen_bond_angstrom": 2.934, "share_of_its_oxygens_on_Si": 0.74, "share_of_its_oxygens_on_Hf": 0.3}}, "Si_O_Si_bridges": 45, "oxygens_on_one_Si": 6, "O_O_bonds": 0}, "structure_from_the_learned_potentials": {"cell_angstrom": [10.5, 10.5, 30.0], "elements": "Si O Si O O O O O O Si O O Si O O O Si O O O Si O O O Si O O O O O Si O Si Si Si Si Si Si O O O O O Si Si O O O Si O O Si O Si Si O O Si O Si O O O O Si O O O O O Si O O O O Hf O O O O Hf O O Hf O Hf Hf O O O O O Hf O Hf O Hf O Hf Hf Hf O Hf O Hf O Hf O Hf O O Hf O O Hf O Hf O O O O O O Hf Hf Hf Hf O O O O Hf O O O O O O O O O Hf O O Rb O Rb O Ba O Ba Rb O Ba O Rb O Ba", "tags": "11010110011110111000000011111010111100011100100100101001100110111001000112222112122212121111211211121212221122211211221112111221122222221111221211111111111111", "positions_angstrom": [[7.547, 4.904, 14.073], [5.929, 4.94, 14.384], [9.562, 9.841, 6.756], [7.6, 8.162, 16.555], [8.583, 8.67, 6.148], [0.638, 6.048, 11.569], [1.898, 7.359, 13.506], [3.155, 3.699, 8.311], [9.185, 4.072, 6.051], [3.881, 5.416, 11.699], [2.87, 1.74, 12.297], [0.362, 1.158, 11.617], [7.789, 7.242, 9.798], [2.905, 9.26, 8.044], [2.488, 0.148, 10.26], [6.965, 3.099, 10.693], [1.694, 9.538, 9.366], [1.441, 1.63, 7.747], [7.373, 2.01, 6.231], [2.531, 6.176, 7.761], [7.741, 3.559, 6.682], [5.068, 5.57, 8.041], [2.299, 7.861, 5.82], [6.284, 1.317, 8.502], [1.925, 1.474, 11.085], [1.551, 2.734, 10.063], [9.42, 7.048, 9.786], [5.113, 4.382, 11.514], [8.608, 10.359, 11.66], [8.574, 0.166, 7.773], [8.445, 8.841, 12.238], [7.752, 3.458, 8.338], [4.904, 6.235, 14.309], [7.398, 2.283, 9.375], [6.659, 4.652, 11.126], [9.714, 0.504, 10.641], [7.122, 0.737, 7.246], [2.515, 6.272, 6.143], [0.587, 4.054, 7.767], [3.759, 5.927, 15.334], [7.563, 5.028, 12.409], [3.483, 5.749, 10.151], [2.121, 0.061, 5.843], [1.067, 1.28, 6.178], [7.356, 7.776, 15.016], [4.037, 5.784, 5.667], [10.129, 0.573, 5.844], [1.43, 8.112, 10.124], [3.575, 5.255, 8.595], [0.416, 9.106, 7.268], [7.033, 5.794, 10.017], [7.108, 8.424, 6.847], [8.097, 6.346, 14.673], [5.492, 5.781, 6.48], [1.964, 9.177, 6.718], [0.1, 10.145, 9.569], [7.444, 8.098, 11.163], [1.657, 3.068, 8.483], [7.347, 8.009, 8.406], [1.417, 5.922, 13.083], [9.943, 8.265, 12.033], [6.373, 9.893, 6.688], [4.55, 6.548, 12.686], [2.633, 4.852, 12.537], [0.137, 7.384, 10.85], [0.985, 2.749, 5.469], [1.237, 5.369, 5.595], [8.805, 1.614, 9.873], [6.233, 7.219, 6.214], [6.572, 4.59, 6.154], [0.334, 4.105, 6.166], [7.945, 8.8, 13.794], [3.207, 9.918, 18.287], [2.351, 8.232, 22.711], [0.588, 3.298, 24.526], [4.1, 7.118, 22.997], [5.846, 5.711, 22.512], [0.628, 1.64, 20.852], [4.126, 1.679, 20.933], [7.604, 0.491, 24.463], [5.715, 0.55, 20.353], [4.096, 3.302, 24.524], [0.595, 0.489, 24.469], [4.094, 1.867, 22.999], [9.31, 4.077, 18.756], [0.6, 7.115, 23.004], [9.332, 5.39, 20.415], [7.592, 3.301, 24.522], [6.069, 1.736, 18.815], [6.472, 4.445, 18.636], [0.833, 9.763, 20.002], [0.872, 2.371, 16.985], [9.343, 4.451, 24.099], [9.347, 1.601, 18.883], [5.823, 5.467, 20.304], [2.339, 0.454, 22.514], [9.543, 0.347, 20.377], [2.372, 7.304, 19.002], [7.625, 2.921, 19.285], [2.342, 4.45, 24.099], [2.495, 0.479, 20.368], [5.844, 2.982, 22.704], [0.319, 8.027, 19.05], [4.093, 5.742, 24.465], [0.59, 1.864, 22.997], [4.107, 8.55, 24.526], [7.461, 7.873, 18.773], [0.458, 6.872, 20.807], [5.845, 4.452, 24.093], [7.6, 8.551, 24.524], [5.851, 8.234, 22.702], [4.17, 8.31, 19.359], [4.027, 4.575, 20.072], [9.343, 5.711, 22.518], [2.282, 5.557, 20.246], [5.598, 6.914, 18.706], [9.353, 9.703, 24.095], [9.354, 8.232, 22.71], [7.617, 4.218, 20.849], [8.943, 9.215, 19.31], [9.201, 6.67, 18.79], [0.605, 8.547, 24.531], [6.14, 9.342, 19.3], [2.503, 1.021, 17.046], [0.638, 2.992, 18.982], [7.596, 1.867, 22.993], [5.853, 9.7, 24.094], [7.499, 6.898, 20.695], [4.039, 9.68, 20.771], [5.848, 0.458, 22.512], [7.591, 5.743, 24.471], [7.6, 7.118, 22.998], [4.097, 0.491, 24.467], [2.341, 2.979, 22.714], [9.349, 0.457, 22.507], [2.337, 5.706, 22.516], [2.39, 1.887, 18.964], [1.717, 0.017, 15.584], [4.151, 6.951, 20.903], [0.298, 7.952, 17.124], [0.594, 5.74, 24.476], [2.352, 9.7, 24.099], [7.629, 1.357, 20.859], [9.342, 2.985, 22.706], [9.43, 0.024, 16.466], [3.673, 2.114, 15.964], [5.351, 2.22, 13.735], [5.761, 7.605, 14.674], [2.404, 8.086, 15.971], [1.71, 4.685, 18.45], [1.523, 2.584, 14.391], [3.54, 9.256, 12.563], [0.593, 4.332, 20.658], [4.215, 4.161, 17.432], [0.573, 5.018, 14.084], [9.825, 3.758, 11.653], [8.337, 3.683, 14.626], [9.967, 5.363, 16.501]]}, "structure_after_r2SCAN": {"cell_angstrom": [10.5, 10.5, 30.0], "elements": "Si O Si O O O O O O Si O O Si O O O Si O O O Si O O O Si O O O O O Si O Si Si Si Si Si Si O O O O O Si Si O O O Si O O Si O Si Si O O Si O Si O O O O Si O O O O O Si O O O O Hf O O O O Hf O O Hf O Hf Hf O O O O O Hf O Hf O Hf O Hf Hf Hf O Hf O Hf O Hf O Hf O O Hf O O Hf O Hf O O O O O O Hf Hf Hf Hf O O O O Hf O O O O O O O O O Hf O O Rb O Rb O Ba O Ba Rb O Ba O Rb O Ba", "tags": "11010110011110111000000011111010111100011100100100101001100110111001000112222112122212121111211211121212221122211211221112111221122222221111221211111111111111", "positions_angstrom": [[7.558, 4.965, 13.984], [5.953, 4.97, 14.315], [9.562, 9.841, 6.756], [7.733, 8.358, 16.343], [8.583, 8.67, 6.148], [0.64, 5.953, 11.353], [1.993, 7.468, 13.052], [3.155, 3.699, 8.311], [9.185, 4.072, 6.051], [3.946, 5.467, 11.625], [2.998, 1.801, 12.175], [0.425, 1.128, 11.588], [7.817, 7.207, 9.748], [2.905, 9.26, 8.044], [2.527, 0.149, 10.228], [7.018, 3.089, 10.699], [1.725, 9.538, 9.364], [1.441, 1.63, 7.747], [7.373, 2.01, 6.231], [2.531, 6.176, 7.761], [7.741, 3.559, 6.682], [5.068, 5.57, 8.041], [2.299, 7.861, 5.82], [6.284, 1.317, 8.502], [1.975, 1.482, 11.052], [1.53, 2.735, 10.046], [9.439, 7.051, 9.657], [5.129, 4.39, 11.377], [8.654, 10.337, 11.553], [8.574, 0.166, 7.773], [8.473, 8.822, 12.124], [7.752, 3.458, 8.338], [4.938, 6.265, 14.204], [7.431, 2.277, 9.379], [6.682, 4.662, 11.054], [9.778, 0.519, 10.593], [7.122, 0.737, 7.246], [2.515, 6.272, 6.143], [0.587, 4.054, 7.767], [3.704, 5.941, 15.106], [7.563, 5.112, 12.318], [3.503, 5.827, 10.102], [2.121, 0.061, 5.843], [1.067, 1.28, 6.178], [7.38, 7.852, 14.884], [4.037, 5.784, 5.667], [10.129, 0.573, 5.844], [1.43, 8.092, 10.024], [3.575, 5.255, 8.595], [0.416, 9.106, 7.268], [7.073, 5.758, 9.909], [7.108, 8.424, 6.847], [8.109, 6.412, 14.552], [5.492, 5.781, 6.48], [1.964, 9.177, 6.718], [0.146, 10.172, 9.506], [7.454, 8.073, 11.084], [1.657, 3.068, 8.483], [7.347, 8.009, 8.406], [1.467, 6.006, 12.84], [9.947, 8.194, 11.933], [6.373, 9.893, 6.688], [4.669, 6.58, 12.57], [2.685, 4.893, 12.422], [0.153, 7.341, 10.733], [0.985, 2.749, 5.469], [1.237, 5.369, 5.595], [8.862, 1.636, 9.835], [6.233, 7.219, 6.214], [6.572, 4.59, 6.154], [0.334, 4.105, 6.166], [7.913, 8.854, 13.642], [3.594, 9.871, 17.433], [2.517, 8.564, 22.357], [0.754, 3.631, 24.172], [4.266, 7.45, 22.644], [6.012, 6.044, 22.158], [0.783, 1.981, 20.477], [4.296, 2.014, 20.581], [7.77, 0.824, 24.109], [5.872, 0.861, 19.986], [4.262, 3.635, 24.17], [0.76, 0.822, 24.115], [4.26, 2.199, 22.645], [9.52, 4.338, 18.411], [0.766, 7.448, 22.65], [9.54, 5.662, 20.098], [7.758, 3.633, 24.168], [6.228, 2.038, 18.442], [6.652, 4.744, 18.295], [1.055, 10.155, 19.476], [1.054, 2.523, 16.642], [9.508, 4.783, 23.745], [9.495, 1.86, 18.493], [5.988, 5.774, 19.974], [2.504, 0.787, 22.16], [9.698, 0.668, 20.014], [2.511, 7.572, 18.611], [7.808, 3.228, 18.927], [2.508, 4.782, 23.745], [2.624, 0.871, 20.118], [6.01, 3.315, 22.35], [0.496, 8.346, 18.729], [4.258, 6.074, 24.111], [0.756, 2.197, 22.643], [4.272, 8.882, 24.172], [7.639, 8.165, 18.523], [0.652, 7.195, 20.471], [6.011, 4.784, 23.739], [7.766, 8.883, 24.17], [6.016, 8.567, 22.348], [4.352, 8.569, 18.883], [4.201, 4.867, 19.776], [9.509, 6.043, 22.164], [2.462, 5.868, 19.899], [5.798, 7.188, 18.362], [9.519, 10.035, 23.741], [9.52, 8.565, 22.357], [7.808, 4.515, 20.494], [9.131, 9.493, 19.057], [9.394, 6.953, 18.503], [0.771, 8.88, 24.177], [6.325, 9.637, 18.987], [2.716, 1.053, 16.655], [0.844, 3.23, 18.575], [7.761, 2.199, 22.639], [6.019, 10.032, 23.74], [7.652, 7.203, 20.38], [4.121, 10.041, 20.187], [6.013, 0.79, 22.158], [7.757, 6.076, 24.117], [7.766, 7.45, 22.644], [4.263, 0.824, 24.114], [2.507, 3.311, 22.36], [9.514, 0.79, 22.154], [2.502, 6.039, 22.162], [2.627, 2.054, 18.53], [1.88, 0.202, 15.125], [4.306, 7.28, 20.524], [0.39, 8.282, 16.799], [0.76, 6.072, 24.122], [2.517, 10.033, 23.746], [7.799, 1.675, 20.486], [9.508, 3.317, 22.352], [9.608, 0.294, 16.079], [3.914, 2.176, 15.656], [5.738, 2.098, 13.72], [5.776, 7.632, 14.618], [2.472, 8.217, 15.629], [1.915, 4.912, 18.081], [1.851, 2.908, 14.246], [3.72, 9.456, 12.589], [0.797, 4.635, 20.291], [4.403, 4.154, 17.259], [0.602, 5.229, 13.914], [9.807, 3.666, 11.914], [8.342, 3.702, 14.445], [10.125, 5.698, 16.3]]}, "run_times": ["melt and quench of 2 cells with the learned potential PET-MAD, 64 runs (158 atoms): 2,030 to 7,822 s each on 4 vCPUs (AMD EPYC, Intel Xeon).", "r²SCAN relaxation, 126 runs (158 atoms): 132 to 1,208 s each on 16 vCPUs (AMD EPYC, Intel Xeon).", "HSE06 single point, 4 runs (158 atoms): 403 to 913 s each on 16 vCPUs (AMD EPYC, Intel Xeon)."]}